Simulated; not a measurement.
{"property": "binding energies and charge levels of a defect pair", "host": "β-Ga₂O₃", "formula": "Ga2O3", "space_group": "C2/m", "defect": "Al on a site of Ga next to Mg on a site of Ga", "symbol": "Al_Ga–Mg_Ga", "method": "The defects' values and the gaps are calculated by DFT, and not measured. The main ones are the hybrid HSE06's, with PBE0's and r²SCAN's beside them where those were obtained. The program is the DFT code (and for some runs version 0.2.0), a plane-wave PAW code, at 420 eV, with one mean-value k-point in each supercell. In every functional the cell is held at r²SCAN's lattice, and the host's sites and the distances between them are r²SCAN's. At each charge r²SCAN relaxed many starts in the small cell (sites, bonds made or broken, spins and random moves), and the best of those in the main cell. HSE06 then relaxed the best few at the charges that might be stable, with further starts where a carrier might settle on one atom. PBE0, whose gap is wider, relaxed HSE06's lowest states again. Charged cells have Kumagai and Oba's correction (Phys. Rev. B 89, 195205), by our own code, with the static permittivity. Band edges are the perfect crystal's in the same functional, a hybrid's from a coarse mesh plus r²SCAN's change to a fine one, and they aren't shifted to the measured gap. As a check of the size, r²SCAN's lowest structures were relaxed again in the large cell. There is no spin–orbit coupling, dispersion term or vibrational energy. Each run's spin is collinear and fixed. Open shells with no net spin were tried only on dangling bonds in a covalent crystal, or where some moments had turned over by themselves. Holes on separate anions were mostly tried only with parallel spins, so their net spin is undecided.", "known_error": "Against 60 measured levels of pairs, most of them in Si and none a deep one in an oxide, this method's HSE06 missed by 0.09 eV on average and by at most 0.42, so close levels or spins may be in the wrong order, and 14 of the 60 came out metastable or at or beyond a band's edge. Against 18 measured binding energies HSE06 missed by 0.21 eV on average and by at most 0.74, nearly always binding too strongly. Other functionals' values weren't checked against measurements. Levels in wide-gap oxides and nitrides are probably less sure, since they move with the share of exact exchange. The large cell moved about 95% of r²SCAN's levels and bindings by 0.09 eV or less, though it tends to move a layered host's further. Searching 61 defects again, with three times the random moves, found a lower state in HSE06 for 5 of them, by 0.2 to 0.5 eV, and at 7 of 183 stable charges.", "definitions": "The two parts are nearest neighbours of their kinds of site, and an interstitial lies beside its partner or on an atom beside it. A binding energy is the separate parts' energy less the pair's, so it's positive where they attract. At a fixed charge the parts share it in the cheapest way that their counted states allow, which may leave a hole (h⁺) or an electron (e⁻) to the crystal. At a given Fermi level each has its own stable charge, and electrons come and go at that level. A neutral defect is the lowest of its neutral state and its charged ones with their carriers given to the crystal, at the band's edge or self-trapped. Each charge has the lowest sites, shape and spin that were found for it, so a level may join states on unlike sites. Levels are thermodynamic. Stable charges, structures and unlabelled values are HSE06's. A level at or just beyond an edge is of a localised state, and may lie inside the real gap, above all where HSE06's is too narrow. Another functional's values are for the same charges, from its own valence band, and may lie outside its own gap. They're left out where no such state was obtained in it, or its lowest isn't counted. A state isn't counted if a carrier has over 30% of its weight spread on the far half of the atoms, so shallow, hydrogen-like levels are missing, and such a donor or acceptor shows as charged across the gap. Nor is one in which the host breaks down at an extreme charge, by joining its anions with more holes than the parts bring or by further atoms leaving their sites, though most that have a milder charge's shape do count, as do most pairs with v_O at +2. Such states weren't searched in full. A state's energy is its cell's less the perfect cell's, with its electrons exchanged at the valence band's top and no reservoir for its atoms. Its nearest atoms are in Å from its middle. An atom's moment is the spin in its share of the cell, which can be a neighbour's dangling bond's. A small v is a vacancy.", "band_gap_eV": {"HSE06": 4.18, "PBE0": 4.9, "r2SCAN": 3.03}, "binding_energies": {"at_fixed_charge": [{"reaction": "Al_Ga(0) + Mg_Ga(+1) → Al_Ga–Mg_Ga(+1)", "binding_eV": {"HSE06": 0.17, "PBE0": 0.18}}, {"reaction": "Al_Ga(0) + Mg_Ga(0) → Al_Ga–Mg_Ga(0)", "binding_eV": {"HSE06": 0.06, "PBE0": 0.06, "r2SCAN": 0.04, "r2SCAN_in_the_large_cell": 0.04}}, {"reaction": "Al_Ga(0) + Mg_Ga(-1) → Al_Ga–Mg_Ga(-1)", "binding_eV": {"HSE06": 0.02, "PBE0": 0.02, "r2SCAN": 0.02, "r2SCAN_in_the_large_cell": 0.02}}], "by_fermi_level_in_HSE06": [{"fermi_level": "the host's own trapped hole's", "reaction": "Al_Ga(0) + Mg_Ga(+1) → Al_Ga–Mg_Ga(+1)", "binding_eV": {"HSE06": 0.17}}, {"fermi_level": "mid-gap", "reaction": "Al_Ga(0) + Mg_Ga(-1) → Al_Ga–Mg_Ga(-1)", "binding_eV": {"HSE06": 0.02}}, {"fermi_level": "the conduction band's bottom", "reaction": "Al_Ga(0) + Mg_Ga(-1) → Al_Ga–Mg_Ga(-1)", "binding_eV": {"HSE06": 0.02}}], "between_neutral_defects_in_HSE06": {"binding_eV": {"HSE06": 0.06}, "with_their_carriers_in_the_crystal": []}}, "stable_charges_in_HSE06": [1, 0, -1], "charge_transition_levels": [{"transition": "(+1/0)", "above_valence_band_eV": {"HSE06": 0.5, "PBE0": 0.89, "r2SCAN": -0.1}, "below_conduction_band_in_HSE06_eV": 3.68}, {"transition": "(0/-1)", "above_valence_band_eV": {"HSE06": 0.83, "PBE0": 1.21, "r2SCAN": 0.26, "r2SCAN_in_the_large_cell": 0.26}, "below_conduction_band_in_HSE06_eV": 3.36}], "parts_alone": {"Al_Ga": {"stable_charges_in_HSE06": [0], "charge_transition_levels": []}, "Mg_Ga": {"stable_charges_in_HSE06": [1, 0, -1], "charge_transition_levels": [{"transition": "(+1/0)", "above_valence_band_eV": {"HSE06": 0.39, "PBE0": 0.77}, "below_conduction_band_in_HSE06_eV": 3.79}, {"transition": "(0/-1)", "above_valence_band_eV": {"HSE06": 0.79, "PBE0": 1.18, "r2SCAN": 0.24, "r2SCAN_in_the_large_cell": 0.24}, "below_conduction_band_in_HSE06_eV": 3.4}]}}, "states": [{"method": "HSE06", "charge": 1, "stable_for_fermi_levels_eV": [0.0, 0.5], "net_spin_μB": 2, "structure": "One Mg lies on a 6-fold site of Ga, with 6 O at 1.96 to 2.16 Å. One Al lies on a 6-fold site of Ga, with 6 O at 1.88 to 2.00 Å. Those two atoms are 3.11 Å apart. Its largest moments, in μB, are 0.88 on O and 0.85 on O.", "energy_eV": {"HSE06": 5102.347}, "of_which_Kumagai_Oba_correction_eV": 0.066, "nearest_atoms": ["Mg -0.01 -1.56 0.02", "Al 0.01 1.56 -0.02", "O -1.80 1.43 -0.48", "O 0.33 2.94 -1.25", "O -0.15 2.96 1.27", "O 1.87 1.45 0.47", "O -0.14 0.08 1.26", "O -1.88 -1.58 -0.55", "O 0.29 0.09 -1.35", "O 1.94 -1.57 0.53", "O -0.13 -3.18 1.28", "O 0.32 -3.13 -1.39"], "next_state_found": {"method": "HSE06", "higher_by_eV": {"HSE06": 0.11}, "net_spin_μB": 2, "structure": "One Mg lies on a 6-fold site of Ga, with 6 O at 1.99 to 2.17 Å. One Al lies on a 6-fold site of Ga, with 6 O at 1.88 to 1.99 Å. Those two atoms are 3.18 Å apart. Its largest moments, in μB, are 0.86 on O, 0.56 on O and 0.40 on O."}}, {"method": "HSE06", "charge": 0, "stable_for_fermi_levels_eV": [0.5, 0.83], "net_spin_μB": 1, "structure": "One Mg lies on a 6-fold site of Ga, with 6 O at 1.97 to 2.17 Å. One Al lies on a 6-fold site of Ga, with 6 O at 1.88 to 2.00 Å. Those two atoms are 3.18 Å apart. Its largest moments, in μB, are 0.85 on O.", "energy_eV": {"HSE06": 5102.851}, "of_which_Kumagai_Oba_correction_eV": 0, "nearest_atoms": ["Mg 0.00 1.59 -0.03", "Al 0.00 -1.59 0.03", "O -1.82 -1.49 -0.43", "O 0.32 -2.98 -1.21", "O -0.16 -3.00 1.31", "O 1.85 -1.50 0.52", "O -0.15 -0.12 1.29", "O -1.92 1.52 -0.48", "O 0.28 -0.13 -1.31", "O 0.41 3.11 -1.28", "O 1.95 1.50 0.61", "O -0.13 3.13 1.35"], "next_state_found": {"method": "HSE06", "higher_by_eV": {"HSE06": 0.03}, "net_spin_μB": 1, "structure": "One Mg lies on a 6-fold site of Ga, with 6 O at 1.98 to 2.16 Å. One Al lies on a 6-fold site of Ga, with 6 O at 1.84 to 2.03 Å. Those two atoms are 2.94 Å apart. Its largest moments, in μB, are 0.87 on O."}}, {"method": "HSE06", "charge": -1, "stable_for_fermi_levels_eV": [0.83, 4.18], "net_spin_μB": 0, "structure": "One Mg lies on a 6-fold site of Ga, with 6 O at 1.99 to 2.16 Å. One Al lies on a 6-fold site of Ga, with 6 O at 1.83 to 2.05 Å. Those two atoms are 3.00 Å apart.", "energy_eV": {"HSE06": 5103.678}, "of_which_Kumagai_Oba_correction_eV": 0.227, "nearest_atoms": ["Mg 0.00 1.50 -0.01", "Al 0.00 -1.50 0.01", "O 0.36 -0.14 -1.16", "O -1.87 -1.52 -0.31", "O 0.30 -2.99 -1.13", "O 1.85 -1.55 0.66", "O -0.16 -0.12 1.41", "O -1.96 1.52 -0.35", "O 0.40 3.10 -1.20", "O -0.18 -3.01 1.38", "O 1.94 1.51 0.74", "O -0.15 3.11 1.43"], "next_state_found": {"method": "HSE06", "higher_by_eV": {"HSE06": 0.1}, "net_spin_μB": 0, "structure": "One Al lies on a 4-fold site of Ga, with 4 O at 1.73 to 1.81 Å. One Mg lies on a 6-fold site of Ga, with 6 O at 2.02 to 2.15 Å. Those two atoms are 3.32 Å apart."}}], "search": {"charges_tried": [-3, -2, -1, 0, 1, 2], "r2SCAN_relaxations_in_the_small_cell": 349, "r2SCAN_relaxations_in_the_main_cell": 23, "HSE06_relaxations": 20}, "host_crystal": {"lattice": "relaxed in r²SCAN", "primitive_cell_Å": ["0.0000 3.0389 0.0000", "-1.3883 0.0000 5.6397", "6.1273 -1.5195 0.0024"], "atoms_Å": ["Ga 0.7000 0.0000 1.6630", "Ga 4.0390 1.5195 3.9792", "Ga 3.9246 0.0000 1.0480", "Ga 0.8144 1.5195 4.5941", "O 1.1667 0.0000 3.4363", "O 3.5723 1.5195 2.2059", "O 2.0360 0.0000 0.3591", "O 2.7030 1.5195 5.2830", "O 5.0319 0.0000 4.2674", "O -0.2929 1.5195 1.3748"], "static_permittivity_in_r2SCAN_xx_yy_zz": [10.2, 10.4, 12.2], "supercells": {"small": {"atoms": 80, "nearest_image_Å": 9.5}, "main": {"atoms": 170, "nearest_image_Å": 12.6, "matrix": [[-2, -2, -1], [-4, 1, 0], [1, -1, -2]], "k_point": [0.23, -0.188, -0.083]}, "large": {"atoms": 340, "nearest_image_Å": 16.3}}}, "notes_on_the_results": {"notes_with_values_in_HSE06_unless_they_name_another_method": ["In HSE06 the host traps a hole by itself, 0.24 eV from the band's edge, so a further one that a defect holds no more than 0.05 eV deeper isn't counted."]}, "run_times": ["search of many r²SCAN relaxations, four at a time, in the small cell, 8 runs (80 atoms): 776 to 1,698 s each on 16 vCPUs (AMD EPYC, Intel Xeon).", "r²SCAN relaxation, in the main cell, 24 runs: 52 to 296 s each on 8 vCPUs (AMD EPYC, Intel Xeon).", "HSE06 band edges, in the primitive cell (10 atoms): 16 s on 32 vCPUs (AMD EPYC).", "r²SCAN band edges, in the primitive cell, 2 runs (10 atoms): 4 to 44 s each on 32 vCPUs (AMD EPYC).", "HSE06 relaxation, in the main cell, 21 runs: 7 to 23 s each on one H100.", "r²SCAN relaxation, in the large cell: 58 s on 32 vCPUs (AMD EPYC).", "r²SCAN relaxation, in the large cell, 4 runs: 6 to 12 s each on one H100.", "PBE0 relaxation, in the main cell, 5 runs: 6 to 11 s each on one H100.", "PBE0 band edges, in the primitive cell (10 atoms): 13 s on 32 vCPUs (AMD EPYC)."]}